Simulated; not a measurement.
{"formula": "CdP2", "space_group": "Pna2_1", "property": "point defect", "of": {"defect": "interstitial H"}, "method": {"name": "HSE06 supercell at one k-point, with the atoms held where r²SCAN left them after a search in PBEsol, and corrected for its size", "program": "VASP 6.6.1, with our DFT code for the band gap and the permittivities, and pydefect 0.10.1 for the correction", "known_error": "This sort of defect wasn't checked systematically, but donors' levels deeper than 0.1 eV were 0.3 eV from measured ones on average, and anion vacancies' 0.5 eV."}, "notes": ["Charges from +1 to −1 were calculated, in a supercell of 48 atoms whose images lie 10.9 Å apart. There, at one mean-value k-point, away from Γ, VASP relaxed 14 defect structures with PBEsol, and then, with r²SCAN, the best at each charge that the defect held. A relaxation stops, often at its first step in the second functional, once it is predicted to gain under 4 meV more in the first or 8 meV in the second, and that gain is counted. One that runs out of steps may have up to 50 meV left. The size correction (after Kumagai and Oba) uses a static permittivity of 10.4 to 11.0 by axis.", "Only its likeliest places were calculated, so a lower one may have been missed. Only the nearest neighbours are listed, so longer bonds may be left out.", "The remaining notes are on the crystal's structure and ground state.", "The gap in r²SCAN is typically 20 to 30% too narrow, by our tests."], "caution": "Some of these results are doubtful; see the notes after them.", "values": {"host_band_gap_eV": 2.11, "stable_charges": [1, -1], "transition_levels": [{"charges": "+1/-1", "above_valence_band_eV": 1.47, "below_conduction_band_eV": 0.65}]}, "structure": {"cell": {"a": 9.931, "b": 5.434, "c": 5.202}, "sites": [["Cd", "4a", 0.1522, 0.1009, 0], ["P", "4a", 0.0065, 0.726, 0.1489], ["P", "4a", 0.12, 0.4409, 0.3456]], "relaxed_in": "r²SCAN", "starting_structure": "a measured one from the Crystallography Open Database"}, "ground_state": {"method": "r²SCAN", "program": "our DFT code", "energy_above_hull_meV_per_atom": 0, "magnetic_order": "none"}, "notes_on_the_results": {"notes": ["VASP then ran HSE06 on three of the defect's structures and on the perfect cell, with the atoms held. Those are the states that were stable in r²SCAN or might become so, and the hybrid hasn't tested any other charge. The valence-band top is the perfect cell's highest level, moved by r²SCAN's step from its k-point to the true top, and the gap of 2.1 eV is HSE06's by our DFT code.", "As the Fermi level rises through the gap, the defect's charge goes from +1 to −1. (+1/−1) lies 1.47 eV above the valence-band top and 0.65 eV below the conduction-band bottom. It takes more than one electron at once (negative U), and there the charge 0 lies 0.53 eV higher.", "Counting from the valence-band top, the study from r²SCAN's energies, in the same gap, has (+1/−1) at 1.39 eV.", "At a charge of +1, it has 1 P at 1.41 Å. At a charge of −1, it has 1 P at 1.45 Å, and one P atom has moved 0.8 Å towards it.", "Another form of this crystal is 1 meV per atom lower, so this one may be unstable to a distortion that this supercell can't hold."]}, "run_times": {"this_property": ["Our DFT code, r²SCAN single point (12 atoms, 36 k-points): 11 s on 4 vCPUs (AMD EPYC).", "Our DFT code, HSE06 single point with band energies (12 atoms, 54 k-points, bands at 8 k-points): 2.1 min on 16 vCPUs (AMD EPYC).", "Our DFT code, r²SCAN single point with band energies (12 atoms, 64 k-points, bands at 4 k-points): 14 s on 4 vCPUs (AMD EPYC).", "Our DFT code, r²SCAN DFPT Γ-point phonons, permittivity and Born charges with their ground state (12 atoms, 75 k-points, 75-point k-mesh for the density and further k-points of its own for the field's response): 48 s on 16 vCPUs (AMD EPYC).", "pydefect, finite-size charge corrections, 16 runs: 2 s each on 4 vCPUs (AMD EPYC), summing to 32 s.", "Its runs, timed or not, include those on the perfect crystal, and the semilocal search for the defect's structures."]}}